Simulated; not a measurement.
{"formula": "FeAu3", "space_group": "P4/mmm", "property": "Bader charges", "method": {"name": "r²SCAN, with Bader's analysis of the density", "program": "our DFT code", "known_error": "In our tests on over 100 crystals, our DFT code's and VASP's mean charges of an element differed by 0.01 e in the median, and by about 0.3 e at most, in perchlorates, where our DFT code's match a calculation with all the electrons."}, "notes": ["Sites are numbered by element in the order of the structure's list, and are given only where an element's atoms differ by 0.05 e or more.", "A Bader charge is not an oxidation state: in a salt it's usually smaller, and in an alloy it also counts how the atoms share the space.", "Our own script averages the atoms' charges, and gives any maximum of the density on a bond between two like atoms of a non-metal or metalloid to those atoms.", "Electrons between the atoms, as in an electride, count as an atom's unless the density has a maximum there.", "The values leave out spin–orbit coupling.", "The remaining notes are on the crystal's structure and ground state.", "r²SCAN puts the magnetic metals Cr, Fe and Co too low in energy beside many of their compounds, so one that has been made can seem unstable, most of all where that element is among its competing phases.", "r²SCAN can give a metal moments that are too large, or that the real one lacks, and can choose the wrong order."], "caution": "The crystal's structure or ground state is in some doubt; see the notes after the results.", "structure": {"cell": {"a": 2.853, "c": 8.046}, "sites": [["Fe", "1a", 0, 0, 0], ["Au", "1b", 0, 0, 0.5], ["Au", "2h", 0.5, 0.5, 0.2284]], "relaxed_in": "r²SCAN", "starting_structure": "a calculated one from the Alexandria database"}, "values": {"mean_charges_e": {"Fe": 0.78, "Au": -0.26}, "charges_of_unlike_sites_e": {"Au1": -0.06, "Au2": -0.36}, "mean_basin_volumes_Å3": {"Fe": 10.9, "Au": 18.2}}, "ground_state": {"method": "r²SCAN", "program": "our DFT code", "energy_above_hull_meV_per_atom": 38, "magnetic_order": "antiferromagnetic"}, "notes_on_the_results": {"notes": ["The remaining notes are on the crystal's structure and ground state.", "The crystal's relaxation moved far from the starting structure.", "The crystal's relaxation began in space group Pmmm with 4 atoms in the primitive cell, and ended within 0.03 Å of the higher symmetry of space group P4/mmm."]}, "run_times": {"this_property": ["Our DFT code, r²SCAN single point with Bader charges (8 atoms, 1,632 k-points, spin-polarised): 53 s on 16 vCPUs (Intel Xeon)."]}}